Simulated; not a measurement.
{"material": "amorphous As₂₈Ge₈Te₄₀Se₂₄", "nominal_atomic_percent": {"As": 28.0, "Ge": 8.0, "Se": 24.0, "Te": 40.0}, "how_its_cells_were_made": "A learned potential (a NEP) cooled 6 melts of about 100 atoms (starting temperature 1200 K) at 0.7 K/ps, under 0.3 GPa, and another, PET-MAD, annealed them. VASP, in r²SCAN+rVV10 without spin, then relaxed each glass's atoms and volume at 0 K. The melts were cooled under a load, which was chosen to bring six trial glasses near their measured densities. So fast a quench leaves more disorder than a real glass has, and the composition may really crystallise or unmix.", "cell": "Number 3 of 6. One cell's values scatter about the glass's.", "atoms_in_the_cell": {"As": 28, "Ge": 8, "Se": 24, "Te": 40}, "structure": {"method": "A learned potential's quench, last relaxed in r²SCAN+rVV10 by our DFT code.", "cubic_cell_side_angstrom": 14.796, "positions_angstrom": {"As": [[6.5, 5.4, 0.38], [5.9, 2.14, 8.9], [0.96, 11.22, 8.8], [8.39, 2.44, 6.24], [11.66, 9.52, 9.56], [14.27, 9.97, 7.17], [10.65, 1.68, 8.98], [10.6, 3.93, 7.87], [4.22, 11.13, 2.92], [5.16, 0.03, 12.24], [0.89, 0.91, 11.34], [13.51, 10.36, 3.38], [12.69, 7.97, 3.57], [11.01, 3.26, 11.75], [11.91, 11.96, 10.19], [12.35, 0.06, 0.05], [10.33, 5.09, 4.49], [12.52, 3.74, 13.69], [5.15, 8.03, 7.75], [3.95, 13.95, 10.24], [3.55, 7.71, 1.52], [10.37, 14.7, 13.23], [9.95, 6.33, 1.3], [5.1, 11.72, 10.52], [13.13, 1.3, 8.48], [3.21, 10.47, 11.48], [10.93, 8.65, 1.91], [8.83, 7.19, 8.33]], "Ge": [[9.54, 9.61, 10.83], [3.22, 6.94, 12.6], [13.05, 6.33, 6.9], [1.69, 4.62, 3.42], [9.26, 0.51, 1.86], [3.61, 1.76, 2.16], [11.59, 13.52, 3.58], [12.09, 9.53, 13.14]], "Se": [[2.53, 9.5, 9.33], [3.92, 4.0, 2.99], [12.13, 12.82, 1.34], [7.66, 8.27, 10.12], [3.19, 10.04, 1.0], [11.75, 5.99, 13.95], [13.34, 0.48, 10.74], [9.46, 0.48, 7.21], [9.28, 14.08, 3.87], [8.69, 13.97, 14.75], [11.64, 5.02, 2.45], [9.46, 2.16, 13.23], [9.86, 2.66, 4.35], [13.45, 4.45, 5.42], [12.32, 5.24, 8.93], [12.9, 8.96, 0.49], [9.74, 9.12, 13.17], [8.52, 6.17, 3.39], [4.94, 0.79, 7.16], [1.3, 7.89, 13.62], [7.09, 6.93, 6.7], [6.01, 12.52, 2.08], [1.87, 13.47, 11.38], [11.4, 1.55, 1.62]], "Te": [[11.28, 7.96, 5.8], [1.66, 1.99, 9.08], [13.4, 0.26, 4.72], [9.92, 5.65, 11.95], [3.52, 7.68, 5.74], [2.36, 5.99, 10.34], [7.15, 0.55, 10.57], [4.72, 5.69, 8.99], [6.29, 1.54, 4.92], [5.88, 12.35, 12.94], [1.75, 1.81, 0.35], [0.29, 7.56, 7.9], [2.3, 12.89, 2.47], [0.0, 3.1, 2.01], [13.15, 13.8, 7.16], [6.73, 13.05, 7.28], [8.01, 10.94, 2.29], [4.61, 11.41, 6.4], [7.62, 9.81, 4.77], [7.64, 2.52, 2.25], [9.3, 12.18, 10.45], [1.32, 7.19, 2.95], [8.71, 11.08, 7.02], [5.34, 7.69, 3.4], [11.58, 11.27, 4.86], [8.56, 4.72, 9.36], [6.7, 4.98, 12.58], [12.83, 11.99, 12.65], [13.24, 8.28, 11.14], [0.75, 10.5, 4.99], [0.58, 5.72, 0.06], [5.02, 8.74, 12.19], [3.9, 2.6, 10.61], [1.1, 4.03, 5.9], [14.78, 4.26, 12.48], [6.83, 7.91, 0.7], [2.43, 12.85, 7.31], [5.64, 1.41, 0.57], [2.91, 0.17, 4.13], [4.15, 4.82, 13.9]]}}, "density": {"method": "The volume that VASP's r²SCAN+rVV10 gave after the learned potential's quench.", "known_error": "It was about 4% under the measured density in 32 chalcogenide glasses and films.", "g_per_cm3": 4.96}, "thermal_conductivity": {"method": "Calculated by the harmonic theory of Allen and Feldman, in r²SCAN+rVV10 without spin, by our plane-wave PAW DFT code. That relaxed the cell's atoms again at its volume, to 0.003 eV/Å, and found its force constants by perturbation theory, at 300 eV and Γ. They were interpolated to 4×4×4 wavevectors, with the long-ranged forces of the Born charges. A mode's diffusivity sums its couplings to the others by the heat flux, and we gave that sum's delta function a Gaussian's standard deviation of 0.32 meV, which is four spacings of the lower half of the modes. The modes have Bose–Einstein statistics, and the structure is frozen at every temperature. Anharmonicity, the long free paths of sound waves, any electrons' heat and a film's interfaces are left out.", "known_error": "It usually reads low, and it failed its check on changes. For about 35 chalcogenide glasses and films at room temperature, it gave a median of about 0.75 of the measured value, and 0.6 to 1.15 for eight in ten. Most bulk selenides read about 0.7, as did Ge₂Sb₂Te₅, the best-measured film, while one laboratory's films and two Te-rich glasses mostly read high. It followed the changes among bulk Ge–Ga–Se glasses, but among like tellurides it did worse than assuming none. Other temperatures are unchecked, and many such glasses soften or crystallise below 600 K.", "at_300_k_w_per_m_k": 0.115, "along_x_y_and_z_at_300_k_w_per_m_k": [0.0991, 0.129, 0.117], "by_temperature_w_per_m_k": {"100 K": 0.108, "150 K": 0.112, "200 K": 0.114, "250 K": 0.115, "300 K": 0.115, "400 K": 0.116, "500 K": 0.116, "600 K": 0.116}}, "dielectric_response": {"method": "Perturbation theory in r²SCAN+rVV10 by our DFT code, on one shifted k-point, with the ions' part from the harmonic modes at Γ. One soft mode can dominate that part in a cell.", "known_error": "These weren't checked against measurements, and defect levels in a quenched cell's gap can inflate them. In 99 chalcogenide cells the electronic constant was a median 6% above that of a method in VASP, and the static one 9%. In this cell, the program warned that the k-points may be too few for this response.", "electronic_dielectric_constant": 11.3, "static_dielectric_constant": 16.0, "mean_born_charges_e": {"As": 1.06, "Ge": 2.3, "Se": -1.43, "Te": -0.34}}, "run_times": ["r²SCAN+rVV10 relaxation, perturbation theory with a field and Allen–Feldman sums in our DFT code (100 atoms): 2,932 s on 16 vCPUs (AMD EPYC)."]}